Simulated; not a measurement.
{"formula": "CoSn2", "space_group": "I4/mcm", "property": "phonon-limited electrical resistivity", "method": {"name": "An attempt at harmonic phonons and their coupling to each spin's electrons by linear response in PBEsol, without spin–orbit coupling", "program": "dft", "known_error": "It leaves out magnons and disorder of the spins, and in our tests it gave 0.24 to 0.79 times the measured resistivities of seven magnets that are ordered at 300 K, and Fe's current a polarisation of 21%, against 77% measured in a film (arXiv:2412.20531)."}, "notes": ["It's in PBEsol since the DFT code's linear response in r²SCAN doesn't take magnets.", "The remaining notes are on the crystal's structure and ground state.", "A real form can lie above another if it is made at high pressure or temperature. DFT can also misrank two forms, as r²SCAN puts rutile above anatase, and hcp Co above bcc.", "r²SCAN puts the magnetic metals Cr, Fe and Co too low in energy beside many of their compounds, so one that has been made can seem unstable, most of all where that element is among its competing phases. r²SCAN puts grey tin, the reference for Sn, about 0.1 eV per atom too far below white tin, the metal (against the real difference in Mehl et al., arXiv:2010.07168). So a metal's formation energy can be about 0.1 eV too high for each Sn atom, as our fit to measured intermetallics also finds, with a wide scatter. That changes its energy above the hull only where elemental Sn is a competing phase.", "r²SCAN can give a metal moments that are too large, or that the real one lacks, and can choose the wrong order."], "values": {"resistivity_300K_microohm_cm": null}, "structure": {"cell": {"a": 6.32, "c": 5.452}, "sites": [["Co", "4a", 0, 0, 0.25], ["Sn", "8h", 0.1671, 0.6671, 0]], "relaxed_in": "r²SCAN", "starting_structure": "a measured one from the Crystallography Open Database"}, "ground_state": {"method": "r²SCAN", "program": "dft", "energy_above_hull_meV_per_atom": 112, "magnetic_order": "antiferromagnetic"}, "notes_on_the_results": {"notes": ["No value is given. PBEsol loses its moments, so the response would be of another state than the ground state's. Either state may be the real one.", "The remaining notes are on the crystal's structure and ground state.", "Another structure of this formula, one built by analogy with a form of IrSn₂, in space group Fm-3m, lies 55 meV per atom below the crystal."]}, "run_times": {"this_property": ["PBEsol single point, 3 runs (12 atoms): from 8 s (48 k-points, spin-polarised) to 32 s (384 k-points, spin-polarised) on 4 vCPUs (AMD EPYC), summing to 63 s.", "PBEsol relaxation (12 atoms, 180 k-points, 5 steps): 13 s on 4 vCPUs (AMD EPYC).", "Together these used 5.1 vCPU-minutes."]}}